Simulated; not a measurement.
{"formula": "Lu2(SO4)3", "space_group": "R-3c", "property": "phonon spectrum", "method": {"name": "harmonic phonons by finite displacements in r²SCAN", "program": "The DFT code for the forces and phonopy 4.13 for the interpolation, with our own scripts for the force constants and sums", "known_error": "In our tests of r²SCAN on insulators without moments, the highest optical frequency at Γ, without any longitudinal shift, was typically 1.3% from the measured one (91 crystals) and the entropy at 298 K 1.2% (62), with nine in ten within about 6 and 4%, but one soft polar mode was 30% too low."}, "notes": ["The force constants are from frozen waves at 4 distinct wavevectors, on a superlattice that is at least 18 Å across.", "The LO–TO splitting is from Born charges and ε∞ found by perturbation theory with r²SCAN.", "The optical frequencies at Γ are without the shift of the longitudinal modes.", "The sums over the modes are given whether or not the crystal survives to each temperature, and leave out anharmonicity and thermal expansion.", "An instability between the calculated wavevectors could be missed, as could a weak one to a uniform strain.", "The Debye temperature is that of a Debye spectrum with the same mean frequency, and can lie far from the usual one, which rests on the sound waves.", "The dispersion's lines are in the reciprocal axes of the conventional cell, and run from Γ up to the wave that doubles the primitive cell. A point with * is interpolated, which is least sure for the lowest branches, and can make a real mode imaginary. At ζ = 0 the longitudinal modes have their shift for that direction. Only the lowest and the highest modes are listed, and … stands for the rest.", "Wavevectors q are in the reciprocal axes of the conventional cell.", "The remaining notes are on the crystal's structure and ground state.", "The gap in r²SCAN is typically 20 to 30% too narrow, by our tests."], "caution": "Some of these results are doubtful; see the notes after them.", "values": {"has_imaginary_modes": null, "highest_frequency_cm-1": 1279, "optical_frequencies_at_gamma_cm-1": [6, 24, 24, 66, 66, 72, 76, 76, 83, 83, 88, 93, 101, 102, 103, 103, 106, 106, 114, 129, 129, 130, 130, 140, 153, 153, 153, 156, 160, 160, 175, 175, 177, 224, 224, 233, 233, 236, 238, 238, 246, 254, 259, 259, 285, 420, 420, 432, 432, 436, 436, 436, 439, 442, 442, 445, 445, 596, 597, 597, 603, 603, 607, 608, 608, 613, 613, 615, 616, 650, 650, 650, 658, 658, 659, 1078, 1078, 1078, 1079, 1079, 1089, 1118, 1118, 1121, 1121, 1123, 1123, 1123, 1127, 1127, 1136, 1136, 1136, 1139, 1139, 1142, 1246, 1268, 1272], "highest_longitudinal_frequency_at_gamma_cm-1": 1279, "frequencies_at_zone_boundary_cm-1": {"q = (1/2, 0, 1/2)": [14, 14, 38, 38, 48, 48, 64, 64, 68, 68, 71, 71, 90, 90, 101, 101, 108, 108, 118, 118, 121, 121, 129, 129, 139, 139, 143, 143, 145, 145, 152, 152, 157, 157, 162, 162, 227, 227, 234, 234, 243, 243, 247, 247, 267, 267, 282, 282, 422, 422, 430, 430, 435, 435, 439, 439, 443, 443, 446, 446, 597, 597, 603, 603, 606, 606, 608, 608, 611, 611, 616, 616, 651, 651, 653, 653, 659, 659, 1078, 1078, 1079, 1079, 1082, 1082, 1120, 1120, 1123, 1123, 1125, 1125, 1126, 1126, 1129, 1129, 1131, 1131, 1143, 1143, 1258, 1258, 1269, 1269], "q = (0, 1/2, 1)": [31, 41, 42, 42, 48, 54, 58, 63, 64, 65, 67, 68, 71, 76, 81, 89, 93, 97, 101, 107, 112, 122, 128, 135, 137, 144, 144, 151, 152, 154, 155, 162, 163, 170, 180, 186, 224, 231, 231, 233, 243, 244, 244, 252, 256, 266, 270, 272, 423, 425, 425, 428, 434, 436, 440, 441, 442, 443, 443, 445, 597, 602, 603, 603, 603, 606, 607, 608, 610, 610, 617, 617, 651, 653, 655, 655, 657, 660, 1078, 1078, 1080, 1080, 1081, 1082, 1119, 1119, 1122, 1125, 1126, 1127, 1127, 1128, 1128, 1129, 1131, 1132, 1137, 1140, 1245, 1266, 1267, 1272], "q = (0, 0, 3/2)": [32, 32, 52, 52, 52, 52, 67, 67, 67, 67, 72, 72, 88, 88, 88, 88, 90, 90, 125, 125, 125, 125, 136, 136, 142, 142, 145, 145, 145, 145, 152, 152, 152, 152, 160, 160, 230, 230, 230, 230, 246, 246, 250, 250, 250, 250, 296, 296, 426, 426, 426, 426, 438, 438, 440, 440, 440, 440, 440, 440, 602, 602, 602, 602, 602, 602, 609, 609, 609, 609, 615, 615, 654, 654, 654, 654, 658, 658, 1078, 1078, 1078, 1078, 1083, 1083, 1121, 1121, 1121, 1121, 1125, 1125, 1125, 1125, 1134, 1134, 1135, 1135, 1135, 1135, 1250, 1250, 1276, 1276]}, "dispersion_cm-1": {"(ζ, 0, 0)": {"ζ = 0": [0, 0, 0, 6, 24, 24, 66, 66, 72, 76, 76, 83, 83, 88, 93, 101, 102, 103, 103, 106, 109, 114, "…", 1142, 1246, 1263, 1268, 1272], "ζ = 3/4*": [25, 28, 38, 41, 49, 49, 56, 58, 68, 74, 75, 80, 82, 85, 87, "…", 1141, 1242, 1261, 1270, 1275], "ζ = 3/2": [31, 41, 42, 42, 48, 54, 58, 63, 64, 65, 67, 68, 71, 76, 81, "…", 1140, 1245, 1266, 1267, 1272]}, "(ζ, ζ, 0)": {"ζ = 0": [0, 0, 0, 6, 24, 24, 66, 66, 72, 76, 76, 83, 83, 88, 93, 101, 102, 103, 103, 106, 109, 114, "…", 1142, 1246, 1263, 1268, 1272], "ζ = 1/3*": [20, 25, 38, 41, 42, 47, 56, 56, 66, 71, 72, 72, 81, 89, 91, "…", 1141, 1253, 1261, 1265, 1272], "ζ = 1/2": [31, 41, 42, 42, 48, 54, 58, 63, 64, 65, 67, 68, 71, 76, 81, "…", 1140, 1245, 1266, 1267, 1272]}, "(0, 0, ζ)": {"ζ = 0": [0, 0, 0, 6, 24, 24, 66, 66, 72, 76, 76, 83, 83, 88, 94, 101, 102, 103, 103, 106, 106, 120, 129, 129, "…", 1142, 1216, 1268, 1272, 1279], "ζ = 3/4*": [19, 23, 27, 27, 42, 42, 63, 63, 75, 77, 77, 80, 83, 87, 87, 94, 94, 98, 115, 116, 116, 124, 124, "…", 1139, 1227, 1267, 1271, 1278], "ζ = 3/2": [32, 32, 52, 52, 52, 52, 67, 67, 67, 67, 72, 72, 88, 88, 88, 88, 90, 90, 125, 125, 125, 125, 136, 136, 142, 142, 145, 145, 145, 145, 152, 152, 152, 152, 160, 160, 230, 230, 230, 230, 246, 246, 250, 250, 250, 250, "…", 1125, 1125, 1125, 1125, 1134, 1134, 1135, 1135, 1135, 1135, 1250, 1250, 1276, 1276]}}, "density_of_states": {"bin_width_cm-1": 100, "percent_of_modes": [17, 19, 12, 0, 12, 2, 16, 0, 0, 0, 6, 14, 4]}, "mean_frequency_cm-1": 495, "mean_frequency_by_element_cm-1": {"Lu": 134, "S": 709, "O": 502}, "debye_temperature_of_the_mean_frequency_K": 950, "widest_gap_cm-1": 417, "branch_groups": [{"branches": 36, "range_cm-1": [0, 186], "kinetic_energy_percent": {"O": 62, "Lu": 28}}, {"branches": 12, "range_cm-1": [224, 304], "kinetic_energy_percent": {"O": 70, "S": 16, "Lu": 14}}, {"branches": 12, "range_cm-1": [420, 446], "kinetic_energy_percent": {"O": 99}}, {"branches": 12, "range_cm-1": [596, 618], "kinetic_energy_percent": {"O": 69, "S": 30}}, {"branches": 6, "range_cm-1": [650, 661], "kinetic_energy_percent": {"O": 72, "S": 27}}, {"branches": 6, "range_cm-1": [1078, 1089], "kinetic_energy_percent": {"O": 99}}, {"branches": 14, "range_cm-1": [1118, 1144], "kinetic_energy_percent": {"O": 58, "S": 42}}, {"branches": 4, "range_cm-1": [1216, 1279], "kinetic_energy_percent": {"O": 60, "S": 40}}], "zero_point_energy_meV_per_atom": 92.1, "vibrational_free_energy_meV_per_atom": {"50 K": 91, "100 K": 89, "200 K": 77, "298 K": 58, "600 K": -29, "1000 K": -196}, "vibrational_entropy_J_per_K_mol_atoms": {"50 K": 3.1, "100 K": 7.6, "200 K": 15.1, "298 K": 20.9, "600 K": 34.1, "1000 K": 45.6}, "isochoric_heat_capacity_J_per_K_mol_atoms": {"50 K": 4.7, "100 K": 8.6, "200 K": 13.1, "298 K": 16.2, "600 K": 21.2, "1000 K": 23.4}, "isochoric_specific_heat_at_298_K_J_per_g_K": 0.431, "mean_on_site_force_constant_N_per_m": {"Lu": 266, "S": 1286, "O": 381}, "rms_displacement_along_one_axis_at_298_K_Å": null, "rms_displacement_along_one_axis_at_0_K_Å": null, "rms_displacement_by_axis_at_298_K_Å": null}, "structure": {"cell": {"a": 9.074, "c": 23.416}, "sites": [["Lu", "12c", 0, 0, 0.1438], ["S", "18e", 0.2855, 0, 0.25], ["O", "36f", 0.0283, 0.2071, 0.1993], ["O", "36f", 0.0296, 0.2122, 0.9081]], "relaxed_in": "r²SCAN", "starting_structure": "a calculated one from the Materials Project"}, "ground_state": {"method": "r²SCAN", "program": "dft", "energy_above_hull_meV_per_atom": 0, "magnetic_order": "none"}, "notes_on_the_results": {"notes": ["The mode of 6 cm⁻¹ at Γ is within the calculation's noise of zero, and so might be imaginary.", "The zone's boundary is listed only where a wave doubles the cell. The softest mode there has 71% of its kinetic energy on O, 15% on Lu and 14% on S. O moves furthest.", "A mode at Γ or on the zone's boundary is too soft, beside the calculation's noise, to be sure of its frequency or that it's real, so the displacements are unsettled and may be far off, and the sums at 50 to 200 K are less sure than the rest.", "The remaining notes are on the crystal's structure and ground state.", "An estimate puts this formula's other structure higher. It rests on a stored DFT result in the DFT code's r²SCAN+rVV10, shifted by a fit to the scale of the DFT code's r²SCAN. Only the shift depends on a structure that a learned potential relaxed."]}, "run_times": {"this_property": ["r²SCAN single point (34 atoms, 32 k-points): 54 s on 4 vCPUs (Intel Xeon).", "r²SCAN single point, 79 runs: from 20 s (34 atoms, 32 k-points) to 90 s (68 atoms, 16 k-points) on 16 vCPUs (Intel Xeon), summing to 59 min.", "r²SCAN DFPT permittivity and Born charges with their ground state (34 atoms, 16 k-points, further k-points of its own for the field's response): 24 s on 16 vCPUs (Intel Xeon).", "phonopy, phonon spectrum and thermal properties from given force constants (34 atoms): 18 s on 4 vCPUs (AMD EPYC).", "phonopy, phonon density of states from given force constants (34 atoms): 8 s on 4 vCPUs (AMD EPYC).", "phonopy, phonon dispersion from given force constants (34 atoms): 4 s on 4 vCPUs (AMD EPYC).", "Together these used 16 vCPU-hours."]}}